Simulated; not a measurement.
{"formula": "TiVGeC", "space_group": "P6_3mc", "property": "optical response and colour of a metal", "method": {"name": "r²SCAN", "program": "dft", "known_error": "In our tests on 21 metals, its reflectance near 633 nm missed the measured one by 4 percentage points in the median, but by 19 to 28 in copper, TiN and AuAl₂, and in an earlier test by 38 in VN."}, "notes": ["The spectrum is that of independent particles, without local fields or spin–orbit coupling. The free electrons' damping isn't calculated, but taken as 0.1 eV. The transitions between bands are smeared by 0.1 eV, and their lifetimes, which would smooth peaks and dips, are left out.", "A reflectance is a flat surface's at normal incidence, and the colour is that of its mirror reflection in daylight. They and ε are means over polarisations. The film is free-standing and has that mean ε, and the sunlight is AM1.5G. The sphere is far smaller than the wavelength, and a value for a range is a mean over photon energy.", "These are the figures of the magnetic order that is given, and can change much with that order. The plasma energy and colour can be far off if the moments are false.", "The lowest plasmon is taken as the first energy at which ε₁ rises through zero with an ε₂ under 2, or under 5 if that zero is sharp. The strongest peak of energy loss can lie far higher. Over 8 eV ε₁ often grazes zero, so the plasmon can be many eV wide, and another zero could have counted. Its energy hasn't been tested against measurement."], "caution": "The crystal's structure or ground state is in some doubt; see the notes after the results.", "structure": {"cell": {"a": 3.031, "c": 12.557}, "sites": [["Ti", "2b", "1/3", "2/3", 0], ["V", "2b", "1/3", "2/3", 0.3216], ["Ge", "2b", "1/3", "2/3", 0.6657], ["C", "2a", 0, 0, 0.4064]], "relaxed_in": "r²SCAN", "starting_structure": "a calculated one from the Open Quantum Materials Database"}, "values": {"unscreened_plasma_energy_of_free_electrons_eV": 4.37, "least_unscreened_plasma_energy_over_polarisations_eV": 3.74, "polarisation_of_plasmon_and_onset": "across c", "lowest_plasmon_eV": 18.56, "interband_onset_eV": null, "reflectance_percent": {"450 nm": 46, "550 nm": 49, "633 nm": 48, "650 nm": 48}, "permittivity_at_633_nm": {"ε1": 5.9, "ε2": 17}, "interband_ε2": {"0.5 eV": 25, "0.75 eV": 42, "1 eV": 48, "1.25 eV": 23, "1.5 eV": 16, "2 eV": 17, "3 eV": 15, "5 eV": 15}, "colour_CIELAB": {"L*": 75, "a*": -1, "b*": 2, "C*": 3}, "sunlight_absorbed_by_an_opaque_piece_percent": 46, "daylight_through_a_10_nm_film_percent": 24, "width_of_hyperbolic_range_eV": 0.0, "absorption_of_a_small_sphere_in_water_um2_per_um3": {"400 to 700 nm": 13, "700 to 1350 nm": 6.1}, "mean_interband_ε2_from_800_to_2500_nm": 33}, "ground_state": {"method": "r²SCAN", "program": "dft", "energy_above_hull_meV_per_atom": 11, "magnetic_order": "ferromagnetic", "kind_of_order_is_decided_in_this_method": false}, "notes_on_the_results": {"notes": ["The free electrons' plasma energy is 4.37 eV (4.6 across c and 3.7 along c). The plasmon is given for light polarised across c, where the crystal conducts best. That polarisation's ε₁ first rises through zero at 0.66 eV, but with an ε₂ of 43 that is too damped to count as a plasmon. The lowest zero that is sharp, or has little loss, is the plasmon at 18.56 eV.", "Up to 8 eV, the mean ε₂ of the transitions between bands has local peaks of 57 at 0.9 eV and 17 at 4.1 eV. For light polarised across c, the ε₂ of the transitions between bands is already over 1 at 0.3 eV, the lowest energy that is looked at, so no onset is given. A clear window, in which it stays under 1 just above the plasmon, is looked for only where the plasmon lies under 5 eV.", "At 633 nm, depending on the polarisation, it reflects 47% across c and 49% along c, a contrast of 3 points by the unrounded values.", "The absorption of a small sphere of it in water has no strong, clear peak between 0.5 and 5 eV, but rises to 34 μm² per μm³ by 5 eV. The sphere's plasmon needs ε₁ near −3.5 and a small ε₂.", "From 4.76 eV to 5.57 eV, ε₁ is negative for one polarisation and positive for another, and that is the widest of several such stretches. But to count as hyperbolic it has to be larger in size than ε₂ in both, and no such range is 0.05 eV wide. Within that stretch it comes nearest at 5.34 eV, where ε is −4.4 + 12i across c and 5.7 + 16i along c.", "The remaining notes are on the crystal's structure and ground state.", "The magnetic order is undecided, since the lowest states are too close to rank with confidence. DFT often gives a metal weak moments that the real one lacks, so this one's may not be real."]}, "run_times": {"this_property": ["r²SCAN single point with independent-particle optics (8 atoms, 1,024 k-points, 98 bands, k·p interpolation between the k-points, spin-polarised): 2.0 min on 4 vCPUs (Intel Xeon)."]}}